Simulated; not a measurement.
{"formula": "CaScCo4", "space_group": "F-43m", "property": "magnetic ground state among collinear orders", "method": {"name": "r²SCAN", "program": "dft", "known_error": "On metals of V to Ni other than oxides and halides in our tests, it told rightly whether a magnet has a net moment or is an antiferromagnet in 82 of 96, made strong magnets' net moments 14% too large on average, and gave moments to 13 of 22 that have no magnetic order. Its competing phases and elements may have used any of our builds. Put on one zero, their energies agreed within 0.13 meV per atom in nine of ten, but about one magnetic run in fifty ended in another state."}, "notes": ["The moments are spins alone, and a site's is that within a sphere whose radius is about 0.4 of its atom's shortest bond.", "Moments that are too large can reverse the polarisation's sign, as they do in iron.", "r²SCAN puts the magnetic metals Cr, Fe and Co too low in energy beside many of their compounds, so one that has been made can seem unstable, most of all where that element is among its competing phases.", "In our tests r²SCAN made most magnetic metals' net moments too large, a few by over half. A weak moment can be several times too large, and even a large one may not be real."], "caution": "Some of these results are doubtful; see the notes after them.", "values": {"magnetic_order": "ferrimagnetic", "kind_of_order_is_decided_in_this_method": true, "net_moment_μB_per_formula_unit": 4.92, "magnetisation_T": 0.66, "site_moments_μB": {"Ca": -0.2, "Sc": -0.54, "Co": 1.7}, "spin_polarisation_at_fermi_level_percent": -78, "list_of_orders": [{"order": "parallel spins on Co with Sc opposed", "energy_meV_per_magnetic_atom": 0}, {"order": "spins opposed in none of the Co–Co pairs at 2.47 Å and half at 2.51 Å", "energy_meV_per_magnetic_atom": 90}, {"order": "spins opposed in half of the Co–Co pairs at 2.47 Å and none at 2.51 Å", "energy_meV_per_magnetic_atom": 97}, {"order": "spins opposed in none of the Co–Co pairs at 2.47 Å and 2/3 at 2.51 Å", "energy_meV_per_magnetic_atom": 145}]}, "structure": {"cell": {"a": 7.045}, "sites": [["Ca", "4a", 0, 0, 0], ["Sc", "4c", 0.25, 0.25, 0.25], ["Co", "16e", 0.6241, 0.6241, 0.6241]], "relaxed_in": "r²SCAN", "starting_structure": "a calculated one from the Alexandria database"}, "ground_state": {"method": "r²SCAN", "program": "dft", "energy_above_hull_meV_per_atom": 127}, "notes_on_the_results": {"notes": ["By their coarse meshes of k-points, the list's energies can be several meV off.", "The polarisation is averaged over about 0.1 eV, and is negative since it favours the minority spin.", "This is the lowest state found from nine collinear starts. The list's distances and energies, per Co, are from rougher runs with fewer k-points, on the structure relaxed from parallel spins. With the two compared states relaxed and with the full k-points, the best other state whose large spins aren't parallel lies 75 meV per Co higher. The list leaves out further states, from +163 up."]}}